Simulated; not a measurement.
{"formula": "Mg2Ir4In2B", "space_group": "I4/mmm", "property": "electric field gradients and quadrupole couplings", "method": {"name": "r²SCAN", "program": "dft", "known_error": "These runs use's own PAW data, which differ from the ground state's."}, "notes": ["The gradients are for atoms at rest. Vzz is the tensor's principal value of largest size. A coupling is the size of eQVzz/h, for the isotope's tabulated quadrupole moment Q (Stone, IAEA, INDC(NDS)-0833, 2021).", "Spin–orbit coupling is left out, which can move the gradients at and beside Ir and In. In our tests it moved some heavy elements' by next to nothing, and Bi's in Bi₂Se₃ by over half."], "caution": "Some of these results are doubtful; see the notes after them.", "structure": {"cell": {"a": 5.906, "c": 7.849}, "sites": [["Mg", "4e", 0, 0, 0.2916], ["Ir", "8h", 0.2446, 0.2446, 0], ["In", "4d", 0, 0.5, 0.25], ["B", "2a", 0, 0, 0]], "relaxed_in": "r²SCAN", "starting_structure": "a calculated one from the Alexandria database"}, "values": {"sites": {"Mg": {"Vzz_1e21_V_per_m2": -1.01, "asymmetry": 0.0, "isotope": "25Mg", "quadrupole_coupling_size_MHz": 4.88, "highest_NQR_line_MHz": 1.46}, "Ir": {"Vzz_1e21_V_per_m2": 24.3, "asymmetry": 0.62, "Vzz_axis": "along c", "isotope": "191Ir", "quadrupole_coupling_size_MHz": 479, "highest_NQR_line_MHz": 254}, "In": {"Vzz_1e21_V_per_m2": -5.34, "asymmetry": 0.0, "isotope": "115In", "quadrupole_coupling_size_MHz": 99.7, "highest_NQR_line_MHz": 16.6}, "B": {"Vzz_1e21_V_per_m2": 2.12, "asymmetry": 0.0, "isotope": "11B", "quadrupole_coupling_size_MHz": 2.08, "highest_NQR_line_MHz": 1.04}}}, "ground_state": {"method": "r²SCAN", "program": "dft", "energy_above_hull_meV_per_atom": 39, "magnetic_order": "none"}, "notes_on_the_results": {"notes": ["By Löwdin's projections in the DFT code, Ir's d orbitals hold 8.22 electrons, and dxy + dx²−y² − (dxz + dyz)/2 − dz² is −0.22, with z along the axis of Vzz. These counts move charge from anions to cations, so they compare only between sites with like neighbours, and to about 0.03 electron. A positive imbalance makes Vzz more positive, but uneven p orbitals, which aren't counted, often outweigh it.", "The gradient at Ir is less sure than the known error says.", "At Mg, In and B, a coarser mesh of k-points may change the gradient by up to a quarter, or by 0.04 × 10²¹ V/m² where it is small."]}, "run_times": {"this_property": ["r²SCAN single point with electric field gradients (9 atoms, 14×14×14 k-mesh): 68 s on 4 vCPUs (Intel Xeon).", "r²SCAN single point with electric field gradients on a coarser k-mesh as a check (9 atoms, 11×11×11 k-mesh): 48 s on 4 vCPUs (Intel Xeon).", "r²SCAN single point (9 atoms, 9×9×9 k-mesh): 16 s on 4 vCPUs (AMD EPYC).", "Together these used 8.8 vCPU-minutes."]}}